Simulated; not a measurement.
{"property": "XPS core-level shifts at a defect", "host": "bulk hexagonal BN", "formula": "BN", "space_group": "P6_3/mmc", "defect": "C on a site of B next to N on a site of B", "symbol": "C_B–N_B(-1)", "charge": -1, "series": ["Core-level shifts of C in bulk hexagonal BN", "Core-level shifts of the host's atoms around a guest on a site of B next to N on a site of B in bulk hexagonal BN"], "method": "Every value is calculated by DFT, and not measured, in the plane-wave PAW program VASP 6.6.1. The cell has 168 sites, on the measured lattice (Wyckoff, Crystal Structures, volume 1, 1963), with one mean-value k-point, a cutoff of 410 eV and the PAW files B_GW, C and N. The start is the lowest state of this charge in an earlier search of many sites, shapes and spins, in r²SCAN and HSE06. Its relaxation is in the meta-GGA r²SCAN, as a closed shell. That state's bonds, charges and core levels are used to choose at most three atoms, within 5.5 Å of the defect. On that structure, r²SCAN, the screened hybrid HSE06 and the GGA PBEsol give each one's binding energy as the difference of two total energies (ΔSCF), without and with a whole core hole. Its electron leaves the cell, the valence electrons relax, and the atoms and the other core electrons are held. The hole has no spin, and there is no spin–orbit coupling. Such an energy holds a constant of the PAW file, so only its shift is given, from a reference in the same supercell. Our own code aligns each cell with the perfect one by its far atoms' core levels, and takes out the potential of a charged defect's images, as Kumagai and Oba's point charges (Phys. Rev. B 89, 195205) in the crystal's calculated static permittivity. Bader charges are from critic2, with the smooth valence density summed in the whole density's basins, so they can differ from all-electron ones. The warm-ups start from neutral atoms' density, which in a charged cell draws a harmless warning from VASP's mixer (BRMIX).", "definitions": "A positive shift is to a higher binding energy. It's that between two peaks of one sample, with one Fermi level, in the limit of few defects. A defect that moves the Fermi level also moves all the peaks together, which isn't counted. A charged defect's own potential is counted, with no screening by free carriers or by a nearby defect of the other sign. The initial-state part is from the Kohn–Sham core level in the ground state, and the screening part is the rest, which is negative where the electrons screen the hole better than at the reference. The final state is the one that an SCF with a closed shell reached, and there are no satellites, widths or intensities. Few atoms lie beside a dilute defect, so a shift doesn't show that its peak could be seen. A small v is a vacancy.", "lab_check": "This method missed its lab check, whose mark was a mean miss of 25%. On 36 shifts of a host's atom with one or two known bonds changed, r²SCAN's mean miss was 0.63 eV, or 56% of the measured shifts' mean size (59% in HSE06 and 52% in PBEsol). Of the 34 that were measured at 0.3 eV or more, it gave 33 the right sign and 1 almost no shift, but it gave the smaller shift of Si–H in silicon the wrong sign. All are lines of O, C, Si, Ge or As, so no metal's line was checked, and none was measured at a lone defect in a bulk crystal. They are of the same bond at a surface, at an interface or in a film, where its strain, screening and charge differ. Our shift was too large in 13 of the 14 where our defect was charged (mostly O–H), and too small in 15 of the 22 where it was neutral. On 6 shifts between two forms of a guest, mostly in heavily doped or implanted samples, r²SCAN's mean miss was 2.55 eV (89%), with every sign right. Most of that miss is from two shifts in SiO₂ between forms of opposite charge, which it made about 2.5 times too large.", "known_error": "In our tests in r²SCAN, a cell about twice as large moved 35 shifts at 16 charged defects by a mean 0.02 eV (1.5% of their mean size) and at most 0.08, and 12 shifts at 6 neutral ones by a mean 0.04 eV (6%) and at most 0.15, at a deep defect in silicon. A cutoff of 600 eV with harder PAW files for the light elements moved 20 shifts by a mean 0.01 eV (0.7%). Like atoms' core levels in the perfect cells differ by up to 0.04 eV, and mostly by under 0.01, so a shift of under 0.1 eV means little. Searching 61 defects again, with three times the random moves, found a lower state at 7 of their 183 stable charges (4%).", "lines": [{"line": "C 1s", "atom": "C2", "which": "the defect's own C", "neighbours_in_r²SCAN": "3 N at 1.28 to 1.42 Å", "Bader_charge_in_r²SCAN_e": 1.58, "against": "the line of C_N(-1) in the same crystal", "shift_eV": {"r²SCAN": 5.95, "HSE06": 6.18, "PBEsol": 5.55}, "agreement_between_methods": "The three methods agree on the sign. They span 0.63 eV, or 11% of their mean size.", "parts_in_r²SCAN_eV": {"initial_state": 6.46, "screening": -0.51}, "alignment_and_images_included_in_r²SCAN_eV": -0.02, "reference_sites_in_r²SCAN": [{"neighbours": "3 B at 1.46 Å", "Bader_charge_e": -2.5}]}, {"line": "N 1s", "atom": "N1", "which": "part of the defect itself, on no site of N's own or sharing one", "neighbours_in_r²SCAN": "2 N at 1.45 to 1.46 Å", "Bader_charge_in_r²SCAN_e": -0.29, "against": "the line of N in the perfect crystal", "shift_eV": {"r²SCAN": -2.04, "HSE06": -2.15, "PBEsol": -1.82}, "agreement_between_methods": "The three methods agree on the sign. They span 0.33 eV, or 16% of their mean size.", "parts_in_r²SCAN_eV": {"initial_state": -1.21, "screening": -0.83}, "alignment_and_images_included_in_r²SCAN_eV": -0.71, "reference_sites_in_r²SCAN": [{"neighbours": "3 B at 1.45 Å", "Bader_charge_e": -2.22}]}, {"line": "N 1s", "atom": "N3", "which": "of the N at and around the defect, the one with the largest initial-state shift, which is on or near a site of its own, 1.3 Å from the nearest part of the defect", "neighbours_in_r²SCAN": "1 C at 1.28 Å and 1 B at 1.44 Å", "Bader_charge_in_r²SCAN_e": -1.63, "against": "the line of N in the perfect crystal", "shift_eV": {"r²SCAN": -2.25, "HSE06": -2.22, "PBEsol": -2.2}, "agreement_between_methods": "The three methods agree on the sign. They span 0.05 eV, or 2% of their mean size.", "parts_in_r²SCAN_eV": {"initial_state": -1.9, "screening": -0.35}, "alignment_and_images_included_in_r²SCAN_eV": -0.72, "reference_sites_in_r²SCAN": [{"neighbours": "3 B at 1.45 Å", "Bader_charge_e": -2.22}]}], "structure_in_r²SCAN": {"shape": "One N lies 0.92 Å from a 3-fold site of B, with 2 N at 1.45 to 1.46 Å. One C lies on a 3-fold site of B, with 3 N at 1.28 to 1.42 Å. Those two atoms are 3.02 Å apart.", "largest_force_eV_per_Å": 0.03, "triplet_above_the_closed_shell_at_this_structure_and_k_point_eV": 1.35, "nearest_and_most_shifted_atoms": {"columns": "atom, x, y and z (Å from the defect's middle), Bader charge (e), and initial-state shift (eV; B 1s, C 1s and N 1s) from its own site in the perfect crystal, or for one of the defect's own atoms from its reference", "rows": ["N1 0.615 -1.256 0.564 -0.29 -1.21", "C2 -0.615 1.257 -0.564 +1.58 +6.46", "N3 0.479 0.654 -0.865 -1.63 -1.90", "N4 -1.824 0.530 -0.420 -1.86 +0.13", "N5 -0.675 2.652 -0.317 -1.88 +0.09", "N6 1.803 -1.768 -0.100 -1.58 -0.59", "N7 -0.588 -1.741 -0.101 -1.58 -0.47", "B8 1.754 1.232 -0.542 +2.22 -1.00", "B9 -0.640 -3.159 -0.218 +2.21 -1.23", "B10 1.841 -3.178 -0.226 +2.21 -1.33", "B11 0.585 3.380 -0.326 +2.21 -0.70", "B12 -1.922 3.375 -0.298 +2.21 -0.56", "B13 -1.771 -0.952 -0.313 +2.15 -0.88", "B14 -3.117 1.211 -0.362 +2.21 -0.42", "B15 2.989 -0.984 -0.302 +2.19 -1.07", "N16 0.577 -0.983 3.301 -2.21 -1.06", "N17 0.596 -3.908 -0.194 -2.22 -1.06"]}, "references": {"C_N(-1)": "One C lies on a 3-fold site of N, with 3 B at 1.46 Å."}, "primitive_cell_Å": ["2.5040 0.0000 0.0000", "-1.2520 2.1685 0.0000", "0.0000 0.0000 6.6610"], "supercell_matrix": [[-2, 3, -1], [-2, 3, 1], [5, 3, -1]], "nearest_image_Å": 12.8}, "run_times": ["r²SCAN relaxation in VASP, with core levels and a triplet's single point, 2 runs (168 atoms): 270 to 649 s each on 16 vCPUs (AMD EPYC, Intel Xeon).", "r²SCAN relaxation of the perfect cell in VASP, with core levels (168 atoms): 107 s on 16 vCPUs (AMD EPYC).", "r²SCAN single point in VASP, and its Bader charges in critic2, 3 runs (168 atoms): 149 to 213 s each on 16 vCPUs (AMD EPYC).", "r²SCAN single points without a core hole and with each, in VASP, from a semilocal warm-up, 3 runs (168 atoms): 329 to 792 s each on 16 vCPUs (AMD EPYC, Intel Xeon).", "HSE06 single point without a core hole, in VASP, from a semilocal warm-up, 3 runs (168 atoms): 381 to 569 s each on 16 vCPUs (AMD EPYC, Intel Xeon).", "HSE06 single point with a core hole, in VASP, from a semilocal warm-up, 5 runs (168 atoms): 457 to 764 s each on 16 vCPUs (AMD EPYC, Intel Xeon).", "PBEsol single points without a core hole and with each, in VASP, from a semilocal warm-up, 3 runs (168 atoms): 134 to 256 s each on 16 vCPUs (AMD EPYC).", "PBEsol single point without a core hole, in VASP, from a semilocal warm-up (168 atoms): 57 s on 16 vCPUs (AMD EPYC)."]}